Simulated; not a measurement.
{"formula": "RhGa3", "space_group": "P4_2/mnm", "property": "Seebeck coefficient against doping and temperature", "of": {"carriers": "holes"}, "method": {"name": "Boltzmann equation at a constant relaxation time, on r²SCAN's bands with spin–orbit coupling", "program": "The DFT code and BoltzTraP2 26.3.1", "known_error": "In our tests on six undoped semimetals at 300 K, it had the wrong sign in four, and missed the measured coefficients by 9 to 177 μV/K. In later tests with the DFT code on ScAs and WSi₂, whose bands overlap by over 1 eV, it had the right signs, and missed their small coefficients by up to 7 μV/K. Our only test on a doped crystal whose bands overlap by over 0.1 eV in r²SCAN was Cu₃SbSe₄, which is really a semiconductor, and there it missed measured coefficients by up to 340 μV/K."}, "notes": ["BoltzTraP2 interpolated the bands from 612 k-points that symmetry leaves distinct, and misses further points near the edges by about 2 meV.", "Each mass is that of one parabolic band with as many holes and the same conductivity or Seebeck coefficient. Those are of the holes alone, and count the undoped crystal's own among them.", "The values without an axis are for grains of all orientations side by side.", "While one sign of carrier conducts, the coefficient depends on how the relaxation time changes with energy, and not on its length. The second set of values has scattering in proportion to the density of states, which in doped crystals missed measurements by more, nearly always falling short, and sometimes had the wrong sign. Among undoped semimetals it had the measured sign in CoSi, NbP, NbAs, TaAs and ScAs, but on r²SCAN's bands not in Fe₂VAl.", "Doping only moves the Fermi level in the static crystal's bands, which is crude at 10²¹ per cm³. Phonon drag and polarons are left out, and whether the crystal can be so doped or so heated isn't calculated."], "caution": "Some of these results are doubtful; see the notes after them.", "values": {"net_doping_per_cm3": [1e+18, 1e+19, 1e+20, 1e+21], "seebeck_coefficient_microvolt_per_K": {"300 K": [2, 2, 5, 18], "600 K": [-1, -1, 2, 17], "900 K": [-11, -11, -8, 6]}, "seebeck_coefficient_with_scattering_by_density_of_states_microvolt_per_K": {"300 K": [-31, -31, -31, 0], "600 K": [-41, -41, -41, -20], "900 K": [-44, -44, -44, -37]}, "seebeck_coefficient_by_axis_microvolt_per_K": {"a": {"300 K": [-25, -25, -25, -19], "600 K": [-47, -47, -47, -41], "900 K": [-64, -64, -64, -61]}, "c": {"300 K": [26, 26, 30, 35], "600 K": [40, 40, 43, 46], "900 K": [38, 39, 41, 44]}}, "conductivity_over_relaxation_time_1e18_per_ohm_m_s": {"300 K": [65, 65, 65, 77], "600 K": [71, 71, 71, 77], "900 K": [77, 76, 76, 78]}, "conductivity_over_relaxation_time_by_axis_1e18_per_ohm_m_s": {"a": {"300 K": [46, 46, 44, 36], "600 K": [50, 50, 49, 38], "900 K": [55, 55, 53, 42]}, "c": {"300 K": [100, 100, 110, 160], "600 K": [110, 110, 110, 150], "900 K": [120, 120, 120, 150]}}, "undoped_seebeck_coefficient_microvolt_per_K": {"300 K": 2, "600 K": -1, "900 K": -11}, "undoped_seebeck_coefficient_with_scattering_by_density_of_states_microvolt_per_K": {"300 K": -31, "600 K": -41, "900 K": -44}, "undoped_seebeck_coefficient_by_axis_microvolt_per_K": {"a": {"300 K": -25, "600 K": -47, "900 K": -64}, "c": {"300 K": 26, "600 K": 40, "900 K": 38}}, "undoped_conductivity_over_relaxation_time_1e18_per_ohm_m_s": {"300 K": 65, "600 K": 71, "900 K": 77}, "undoped_conductivity_over_relaxation_time_by_axis_1e18_per_ohm_m_s": {"a": {"300 K": 46, "600 K": 50, "900 K": 55}, "c": {"300 K": 100, "600 K": 110, "900 K": 120}}, "undoped_carriers_of_each_sign_per_cm3": {"300 K": 5.1e+20, "600 K": 5.9e+20, "900 K": 7.1e+20}, "fermi_level_below_the_valence_band_top_eV": {"300 K": [0.34, 0.34, 0.35, 0.43], "600 K": [0.33, 0.33, 0.34, 0.42], "900 K": [0.31, 0.32, 0.33, 0.41]}, "conductivity_mass_in_electron_masses": {"300 K": [0.43, 0.43, 0.45, 0.54], "600 K": [0.48, 0.48, 0.49, 0.61], "900 K": [0.56, 0.56, 0.58, 0.7]}, "seebeck_mass_in_electron_masses": {"300 K": [1.2, 1.2, 1.3, 1.6], "600 K": [1.1, 1.1, 1.2, 1.2], "900 K": [1.1, 1.1, 1.1, 1.0]}, "highest_power_factor_over_relaxation_time_1e10_W_per_m_K2_s": {"300 K": 2.6, "600 K": 2.3, "900 K": 0.33}, "doping_at_that_power_factor_per_cm3": {"300 K": 9e+20, "600 K": 1e+21, "900 K": 1e+21}, "seebeck_coefficient_at_that_power_factor_microvolt_per_K": {"300 K": 18, "600 K": 17, "900 K": 6}, "overlap_of_these_bands_eV": 0.56}, "structure": {"cell": {"a": 6.482, "c": 6.58}, "sites": [["Rh", "4f", 0.1597, 0.1597, 0], ["Ga", "4c", 0, 0.5, 0], ["Ga", "8j", 0.357, 0.357, 0.2489]], "relaxed_in": "r²SCAN", "starting_structure": "a calculated one from the Materials Project"}, "ground_state": {"method": "r²SCAN", "program": "dft", "energy_above_hull_meV_per_atom": 16, "magnetic_order": "none"}, "notes_on_the_results": {"notes": ["The undoped crystal's own electrons and holes change the coefficient by 10 μV/K or more up to 10²¹ per cm³ at 300 K, up to 10²¹ at 600 K and up to 10²¹ at 900 K, and the second set's often at heavier doping and lower temperature too. Those values, of which some even have their sign reversed, hang on the overlap, and on giving electrons and holes the same relaxation time. HSE06 gives these bands no gap.", "The bands have an overlap of 0.56 eV, against an overlap of 0.55 eV without spin–orbit coupling. A narrow gap or an overlap can change much with the method, and these results with it.", "Within 0.3 eV of their top, the valence bands have maxima at a point near k = (0.37, 0.37, 0.5) (4 valleys). Here k is in the reciprocal axes of the conventional cell. Valleys with a barrier of under 15 meV between them count as one.", "If the real crystal has a gap, even HSE06 may leave it too narrow or closed, since the structure was relaxed without one, which can move the bonds that set it.", "The undoped values hang on the overlap, and the coefficient above all on the assumption that electrons and holes have the same relaxation time. At 300 K the two sets disagree even in its sign, so the bands alone don't settle it.", "The highest power factor is sought among the dopings of 10¹⁷ to 10²¹ per cm³ that give the coefficient the carriers' own sign, and leave the Fermi level within 0.5 eV of the overlap. At 600 and 900 K it is still rising at one of those limits. At 300, 600 and 900 K its coefficient is under 100 μV/K in size, so the carriers' own conduction of heat would leave a poor thermoelectric.", "The remaining notes are on the crystal's structure and ground state.", "Another structure of this formula, in space group Cmcm, lies 16 meV per atom below the crystal."]}, "run_times": {"this_property": ["r²SCAN+SOC single point with band energies, 6 runs (16 atoms, 200 k-points): from 34 s (bands at 24 k-points) to 90 s (bands at 126 k-points) on 16 vCPUs (AMD EPYC), summing to 7.1 min.", "BoltzTraP2, band interpolation and Boltzmann transport (16 atoms, 18 bands, 612 irreducible k-points): 13 s on 4 vCPUs (AMD EPYC).", "BoltzTraP2, band interpolation and search for valleys (16 atoms, 18 bands, 612 irreducible k-points): 9 s on 4 vCPUs (AMD EPYC).", "Together these used 1.9 vCPU-hours."]}}